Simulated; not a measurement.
{"title": "First ligand exchange, on Si(100)-(2×1), with one NH₂ and one H on each dimer, and every NH₂ on the same side of the row: AlMe₃ monomer binds at N–H and loses Me as CH₄", "sort": "first ligand exchange", "process": "Steps of this sort occur in a precursor's half-cycle of atomic layer deposition. These molecules and this surface are one of many combinations that were calculated for comparison, and need not be a working process.", "equation": "N–H* + AlMe₃ → N–AlMe₂* + CH₄", "notation": "A star marks what is bound to the surface. Me is methyl. AlMe₃ arrives as a monomer. Such compounds can form dimers or chains, and the energies leave out what it takes to part those.", "surface": "Si(100)-(2×1), with one NH₂ and one H on each dimer, and every NH₂ on the same side of the row", "molecules": ["AlMe₃, trimethylaluminium (TMA)", "CH₄, methane"], "series": [{"series": "on several surfaces: AlMe₃ monomer binds at X–H and loses Me as CH₄", "what_changes": "the surface", "here": "Si(100)-(2×1), with one NH₂ and one H on each dimer, and every NH₂ on the same side of the row"}, {"series": "on Si(100)-(2×1), with one NH₂ and one H on each dimer, and every NH₂ on the same side of the row: MMe₃ binds at N–H and loses Me as CH₄", "what_changes": "the central atom M", "here": "Al (monomer)"}, {"series": "on Si(100)-(2×1), with one NH₂ and one H on each dimer, and every NH₂ on the same side of the row: AlL₃ binds at N–H and loses L as HL", "what_changes": "the ligand L", "here": "Me (monomer)"}, {"series": "on Si(100)-(2×1), with one NH₂ and one H on each dimer, and every NH₂ on the same side of the row: a precursor of Al binds at N–H and loses Me as CH₄", "what_changes": "the rest of the precursor", "here": "AlMe₃ monomer"}], "method": {"slab": "The slab was cut from the bulk crystal, with 7 atomic layers and an H-capped back. The lowest 2 layers and their H are held. The top's arrangement is the lowest in DFT of several that annealing with the learned potential PET-MAD-S proposed. The cell has r²SCAN+rVV10's own lattice constants. For this record DFT relaxed all but the 32 held atoms of the slab's 88 (Si₅₆N₄H₂₈), in a periodic cell of 10.87 by 10.87 Å at 90° (1.18 nm²) that is 30 Å high. Any DFT that went into making the slab beforehand, as for its lattice constants, was done in our DFT code, another plane-wave PAW code.", "dft": "Plane-wave PAW DFT in VASP 6.6.1, with a cutoff of 500 eV, a 2×2 mesh of k-points shifted from Γ by 0.5 and 0.5 of a step, Gaussian smearing of 0.01 eV and a dipole correction. Each gas is one molecule in a box, at the same cutoff. The PAW datasets are VASP's Al, C_GW_new, H_GW, N_GW_new and Si, whose projectors are applied in real space on slabs. Structures were converged on r²SCAN+rVV10's own forces, to 0.03 eV/Å unless a doubt says otherwise, by our optimiser, in which a learned potential only chooses the next point. Each energy is then a single point from a fresh start, with its total moment held at a whole number. Where a closed shell on a slab had orbitals that polarise easily, or a narrow gap, a start with opposed moments was tried too, and a triplet if that won, if the gap was narrow or, in r²SCAN+rVV10, if one atom had filled and empty levels close together. A molecule with a small gap was tried at other total moments. Other methods began from r²SCAN+rVV10's moments, and on a slab kept an open shell's total. The lowest state is given, and that search can miss a lower one. The values in HSE06-D3(BJ), rev-vdW-DF2 and RPBE are such single points on r²SCAN+rVV10's structures, and not those methods' own minima or saddles. RPBE has no dispersion term, so can put a state that dispersion binds, as it does a large adsorbed molecule, far too high. Short launches in RPBE start each run, seed its spins, and print the charges of r²SCAN+rVV10's orbitals, which they then hold still. Their energies and forces, of which VASP can warn, aren't used.", "search": "Paths were searched with the potential PET-MAD (PET-MAD-S 1.6, learned from r²SCAN without spin), with D3(BJ) added. From 4 choices of reacting atoms it relaxed 223 poses with the bonds half made, tried to climb from 33 of them to saddles, and drove the bonds from 20 other starts, and found 53 paths, repeats included. The choices were of these sorts: at an NH₂ bonded to one Si, with that group's own hydrogen; at an NH₂ bonded to one Si, with that group's own hydrogen, from a start that also touches an NH₂ bonded to one Si. A second learned potential made 174 further searches for saddles and relaxed 200 poses of the adsorbed gas. The path that is given began as the second potential's proposal. 10 of the lowest paths were then tried in DFT. The record gives one that runs downhill from the gas if there is one, and otherwise the lowest, preferring those without side reactions. Each saddle has a negative curvature in DFT, and was followed down on both sides. A lower path, or another reaction altogether, may exist. Any barrier between the gas and the path's start wasn't searched for in DFT.", "clusters": "A value “on a cluster” is the slab's in HSE06-D3(BJ), plus the named method's less HSE06-D3(BJ)'s on C3H14AlNSi, which is cut from each structure around the reacting atoms, with H on its 3 cut bonds. A gas is its own cluster. Those runs are PySCF's, all-electron and scalar-relativistic (X2C), with density fitting and no counterpoise correction. The functionals are in x2c-TZVPPall with added diffuse functions, and the VV10 and rVV10 terms are evaluated on densities that were converged without them. CCSD(T) is on restricted Hartree–Fock orbitals in x2c-TZVPPall, with a frozen core, and without the empty natural orbitals that MP2 and HSE06 hardly fill. MP2 adds those orbitals and the step to x2c-QZVPPall with diffuse functions, without extrapolating. Whatever the cluster leaves out, such as most of a molecule's binding by dispersion, stays the hybrid's. As a test of the cut, the change from r²SCAN+rVV10 to HSE06-D3(BJ) in the barrier differs by 0.01 eV between cluster and slab, or 1% of that value. In six other cases, ωB97M-V's values on a cluster lay a mean 0.07 eV (6%) from its values on the whole slab in our DFT code, mostly binding more, and 0.19 eV (25%) for one adsorption.", "zero_point_terms": "They are harmonic, from the vibrations of 17 atoms at and around the reacting bonds, with all the others held. Each is for r²SCAN+rVV10's own states, and needn't suit a method whose value is between others. DFT's are from central differences of 0.03 Å, which soften the turning of an X–H, so that a free H₂'s or HF's reads up to about 200i cm⁻¹. "}, "known_errors": ["This sort of step missed our check against measurements. Against 4 measured apparent activation energies, of silanes with silica's OH and of water with Al–CH₃, with zero-point terms added, r²SCAN+rVV10 was off by 0.27 eV on average (31% of their mean size), and too low in 2. On the same structures the error was 0.26 eV (30%) in HSE06-D3(BJ), 0.28 eV (33%) in rev-vdW-DF2, 0.48 eV (56%) in RPBE. Of 5 differences over 0.3 eV between those cases, r²SCAN+rVV10 had the right sign in 3, and was off by 0.45 eV (55%) on average. One reference was measured in supercritical CO₂, and one is our slope through two measured rates. No barrier of a metal precursor, or on a nitride, was checked. As a rough test of energies, one molecule's ligand exchanges in r²SCAN+rVV10 released this share of a whole cycle's measured heat, which includes the film's condensation: 72% for Al₂O₃. These checks, and any counts of repeated searches, are from calculations in our DFT code, another code. On our DFT code's structures for 81 cases, VASP's barriers and energies differed from that code's by a mean 0.016 eV in r²SCAN+rVV10 (1.4% of their mean size), by 0.009 eV or less in HSE06-D3(BJ) and RPBE (under 1%), and by 0.031 eV in rev-vdW-DF2 (3%). In the 38 quickest of 64 cases that were repeated whole, r²SCAN+rVV10's values differed by a median 0.013 eV (1%). But three of those searches ended with another path or site, and had values up to fourfold, or 1.5 eV, apart.", "In 97 random steps of this kind, searched with one potential, a second search with twice the tries found a path more than 0.1 eV lower, or one with no barrier, in 16, where barriers averaged 0.9 eV. Three slower ones hadn't ended, and neither search can find a mechanism that wasn't among its routes.", "In our DFT code, a finer k-mesh moved barriers and reaction energies by under 0.01 eV on average (under 1%), and by 0.17 eV at most.", "Energies are electronic ones, extrapolated to no smearing, with no zero-point, thermal or entropy terms and no spin–orbit coupling. They hold for this slab and coverage, and the slab's size wasn't varied for this case."], "reacting_bonds": {"site_and_mechanism": "at an NH₂ bonded to one Si, with that group's own hydrogen", "bonds_to_form": ["H87–C94", "Al89–N86"], "bonds_to_break": ["N86–H87", "Al89–C94"]}, "outcome": "One saddle was found on the path.", "values": [{"quantity": "barrier", "definition": "The energy of the saddle less that of the path's start.", "eV": {"r²SCAN+rVV10": 1.06, "CCSD(T) on a cluster": 1.3, "HSE06-D3(BJ)": 1.13, "rev-vdW-DF2": 1.02, "RPBE": 0.95, "ωB97M-V on a cluster": 1.27}, "agreement": "The slab's 3 methods with dispersion span 0.11 eV, or 10% of r²SCAN+rVV10's value.", "zero_point_term_to_add_eV": {"r²SCAN+rVV10": -0.12}}, {"quantity": "saddle's energy from the gas", "definition": "The energy of the saddle less that of the reactants apart. It's negative where the saddle lies below the gas's level.", "eV": {"r²SCAN+rVV10": -0.33, "CCSD(T) on a cluster": -0.13, "HSE06-D3(BJ)": -0.28, "rev-vdW-DF2": -0.25, "RPBE": 0.65, "ωB97M-V on a cluster": -0.12}, "agreement": "The slab's 3 methods with dispersion agree on the sign, and span 0.08 eV, or 24% of r²SCAN+rVV10's value. RPBE, without dispersion, has the opposite sign to r²SCAN+rVV10.", "zero_point_term_to_add_eV": {"r²SCAN+rVV10": -0.02}}, {"quantity": "reverse barrier", "definition": "The energy of the saddle less that of the path's end.", "eV": {"r²SCAN+rVV10": 1.16, "CCSD(T) on a cluster": 1.42, "HSE06-D3(BJ)": 1.2, "rev-vdW-DF2": 1.16, "RPBE": 1.33, "ωB97M-V on a cluster": 1.39}, "agreement": "The slab's 3 methods with dispersion span 0.04 eV, or 3% of r²SCAN+rVV10's value.", "zero_point_term_to_add_eV": {"r²SCAN+rVV10": -0.08}}, {"quantity": "adsorption energy", "definition": "The energy of the path's start less that of the reactants apart. It's negative where the gas binds, before it reacts. Only places near the reacting sites were searched.", "eV": {"r²SCAN+rVV10": -1.39, "CCSD(T) on a cluster": -1.43, "HSE06-D3(BJ)": -1.42, "rev-vdW-DF2": -1.28, "RPBE": -0.3, "ωB97M-V on a cluster": -1.39}, "agreement": "The slab's 3 methods with dispersion agree on the sign, and span 0.14 eV, or 10% of r²SCAN+rVV10's value. RPBE, without dispersion, has the same sign as r²SCAN+rVV10.", "zero_point_term_to_add_eV": {"r²SCAN+rVV10": 0.1}}, {"quantity": "reaction energy", "definition": "The energy of the products apart less that of the reactants apart. It's negative where the step releases energy. The surface after was relaxed from this path's end, and may not be in its lowest form.", "eV": {"r²SCAN+rVV10": -1.28, "CCSD(T) on a cluster": -1.35, "HSE06-D3(BJ)": -1.28, "rev-vdW-DF2": -1.23, "RPBE": -0.81, "ωB97M-V on a cluster": -1.31}, "agreement": "The slab's 3 methods with dispersion agree on the sign, and span 0.05 eV, or 4% of r²SCAN+rVV10's value. RPBE, without dispersion, has the same sign as r²SCAN+rVV10.", "zero_point_term_to_add_eV": {"r²SCAN+rVV10": 0.02}}, {"quantity": "reaction energy to the lowest product found", "definition": "The same equation's energy, to the lowest product of a separate search over sites and conformers, which a learned potential proposed and DFT relaxed. No path to that product was calculated. This case's series take this value. Its route or site, before it relaxed: at an NH₂ bonded to one Si, with that group's own hydrogen. In it N86 is bonded to H88, Si56 and Al89; Al89 is bonded to N86, C98, C90 and N83.", "eV": {"r²SCAN+rVV10": -2.15, "HSE06-D3(BJ)": -2.12, "rev-vdW-DF2": -2.03, "RPBE": -1.48}, "agreement": "The slab's 3 methods with dispersion agree on the sign, and span 0.12 eV, or 6% of r²SCAN+rVV10's value. RPBE, without dispersion, has the same sign as r²SCAN+rVV10."}, {"quantity": "reaction energy before anything leaves", "definition": "The energy of the path's end less that of the reactants apart.", "eV": {"r²SCAN+rVV10": -1.49, "CCSD(T) on a cluster": -1.55, "HSE06-D3(BJ)": -1.49, "rev-vdW-DF2": -1.41, "RPBE": -0.68, "ωB97M-V on a cluster": -1.52}, "agreement": "The slab's 3 methods with dispersion agree on the sign, and span 0.08 eV, or 5% of r²SCAN+rVV10's value. RPBE, without dispersion, has the same sign as r²SCAN+rVV10.", "zero_point_term_to_add_eV": {"r²SCAN+rVV10": 0.07}}, {"quantity": "desorption energy of what leaves", "definition": "The energy of the products apart less that of the path's end. It includes the surface's relaxation afterwards, and no barrier to it was searched for.", "eV": {"r²SCAN+rVV10": 0.21, "CCSD(T) on a cluster": 0.19, "HSE06-D3(BJ)": 0.21, "rev-vdW-DF2": 0.18, "RPBE": -0.13, "ωB97M-V on a cluster": 0.21}, "agreement": "The slab's 3 methods with dispersion agree on the sign, and span 0.03 eV, or 14% of r²SCAN+rVV10's value. RPBE, without dispersion, has the opposite sign to r²SCAN+rVV10.", "zero_point_term_to_add_eV": {"r²SCAN+rVV10": -0.04}}], "rate_constants": {"about": "log₁₀ of rates in s⁻¹ over one saddle at one site, by harmonic transition-state theory. Each takes its method's energies, and r²SCAN+rVV10's quantum vibrations of the atoms that the zero-point terms cover, with those under 50 cm⁻¹ raised to that. The spread is that of the methods with dispersion. It isn't the whole error, since tunnelling, other paths, anharmonic motion and the other atoms' entropy are left out. None is given where a barrier is too low for the theory, or from a molecule that the method binds by under 3kT. They haven't been checked against measurements, and aren't rates of growth or etching.", "tables": [{"of": "From the gas over the saddle. It's for a free site and an ideal gas at 1 Torr, and holds while adsorbed molecules mostly desorb again. None is given where they would mostly fill the site.", "rates": [{"celsius": 200, "log10_per_second": {"r²SCAN+rVV10": null, "CCSD(T) on a cluster": null, "HSE06-D3(BJ)": null, "rev-vdW-DF2": 1.9, "RPBE": -7.7, "ωB97M-V on a cluster": null}}, {"celsius": 300, "log10_per_second": {"r²SCAN+rVV10": 2.1, "CCSD(T) on a cluster": 0.3, "HSE06-D3(BJ)": 1.7, "rev-vdW-DF2": 1.4, "RPBE": -6.5, "ωB97M-V on a cluster": 0.3}, "spread_in_decades": 1.8}, {"celsius": 400, "log10_per_second": {"r²SCAN+rVV10": 1.7, "CCSD(T) on a cluster": 0.2, "HSE06-D3(BJ)": 1.3, "rev-vdW-DF2": 1.1, "RPBE": -5.6, "ωB97M-V on a cluster": 0.1}, "spread_in_decades": 1.6}]}, {"of": "From the path's start over the saddle. The molecule can desorb instead, so this doesn't rank gases by how readily they react.", "rates": [{"celsius": 100, "log10_per_second": {"r²SCAN+rVV10": -0.2, "CCSD(T) on a cluster": -3.5, "HSE06-D3(BJ)": -1.2, "rev-vdW-DF2": 0.3, "RPBE": 1.3, "ωB97M-V on a cluster": -3.1}, "spread_in_decades": 3.8}, {"celsius": 200, "log10_per_second": {"r²SCAN+rVV10": 2.5, "CCSD(T) on a cluster": -0.1, "HSE06-D3(BJ)": 1.8, "rev-vdW-DF2": 2.9, "RPBE": 3.7, "ωB97M-V on a cluster": 0.3}, "spread_in_decades": 3.0}, {"celsius": 300, "log10_per_second": {"r²SCAN+rVV10": 4.3, "CCSD(T) on a cluster": 2.2, "HSE06-D3(BJ)": 3.7, "rev-vdW-DF2": 4.6, "RPBE": 5.3, "ωB97M-V on a cluster": 2.5}, "spread_in_decades": 2.4}, {"celsius": 400, "log10_per_second": {"r²SCAN+rVV10": 5.6, "CCSD(T) on a cluster": 3.8, "HSE06-D3(BJ)": 5.0, "rev-vdW-DF2": 5.8, "RPBE": 6.4, "ωB97M-V on a cluster": 4.0}, "spread_in_decades": 2.0}]}, {"of": "Backwards from the path's end over the saddle. The molecule can desorb instead, so this doesn't rank gases by how readily they react.", "rates": [{"celsius": 100, "log10_per_second": {"r²SCAN+rVV10": -4.0, "CCSD(T) on a cluster": -7.5, "HSE06-D3(BJ)": -4.6, "rev-vdW-DF2": -4.1, "RPBE": null, "ωB97M-V on a cluster": -7.2}, "spread_in_decades": 3.5}, {"celsius": 200, "log10_per_second": {"r²SCAN+rVV10": -1.1, "CCSD(T) on a cluster": -3.8, "HSE06-D3(BJ)": -1.6, "rev-vdW-DF2": -1.1, "RPBE": null, "ωB97M-V on a cluster": -3.6}, "spread_in_decades": 2.7}, {"celsius": 300, "log10_per_second": {"r²SCAN+rVV10": 0.9, "CCSD(T) on a cluster": -1.4, "HSE06-D3(BJ)": 0.4, "rev-vdW-DF2": null, "RPBE": null, "ωB97M-V on a cluster": -1.2}}]}]}, "notes": ["HSE06-D3(BJ)'s exact exchange is on VASP's coarser grid (PRECFOCK = Fast). "], "states": {"about": "All of these are r²SCAN+rVV10's, unless a key names another method. An atom's number is its place in the cell, and a bonded neighbour is any atom within about 1.3 times the sum of the covalent radii, which at a saddle can be a mere contact. Energies count from the surface before the step, with any arriving gas far away. An imaginary wavenumber is from DFT's curvature along a direction that the optimiser's model gave, so its size is roughly a lower limit. Stiff vibrations are the harmonic ones above 1300 cm⁻¹, of the atoms around the reacting bonds alone. A slab's gap and edges are those of the whole thin slab at its k-points, surface states and underside included, so they aren't the material's own. Those points omit Γ, so they can overstate even the slab's gap, and serve only to compare states. Where a molecule has no bound empty level, its LUMO is a state of its box. The dipole is the whole cell's, and is positive where its positive end is on top. Bader's charges are left out where their basins were doubtful, and on a slab with covalent bonds between like atoms, where their signs can mislead. Hirshfeld's are on another scale, and are usually several times smaller. ", "in_order": [{"state": "the surface before the step", "is": "a minimum", "lengths_Å": {"N86–H87": 1.01}, "stiff_vibrations_per_cm": [1567, 3480, 3567], "bonded_neighbours_Å": {"N86": "H88 1.01, H87 1.01, Si56 1.74", "H87": "N86 1.01"}, "hirshfeld_charges_e": {"N86": -0.3, "H87": 0.11}, "gap_eV": {"r²SCAN+rVV10": 1.52, "HSE06-D3(BJ)": 1.96}, "band_edges_from_the_vacuum_eV": {"r²SCAN+rVV10": {"highest_filled": -4.53, "lowest_empty": -3.01}, "HSE06-D3(BJ)": {"highest_filled": -4.82, "lowest_empty": -2.85}}, "dipole_e_Å": 0.43}, {"state": "the arriving gas", "is": "a molecule of AlC₃H₉", "lengths_Å": {"Al89–C94": 1.95}, "bonded_neighbours_Å": {"Al89": "C94 1.95, C90 1.95, C98 1.95", "C94": "H95 1.09, H96 1.10, H97 1.10, Al89 1.95"}, "hirshfeld_charges_e": {"Al89": 0.58, "C94": -0.28}, "homo_lumo_gap_eV": {"r²SCAN+rVV10": 5.73, "HSE06-D3(BJ)": 6.39}}, {"state": "the path's start", "is": "a minimum", "energy_eV": -1.39, "lengths_Å": {"H87–C94": 2.76, "Al89–N86": 2.03, "N86–H87": 1.02, "Al89–C94": 1.99}, "bonded_neighbours_Å": {"N86": "H87 1.02, H88 1.03, Si56 1.82, Al89 2.03", "H87": "N86 1.02", "Al89": "C98 1.98, C90 1.99, C94 1.99, N86 2.03", "C94": "H97 1.10, H96 1.10, H95 1.10, Al89 1.99"}, "hirshfeld_charges_e": {"N86": -0.22, "H87": 0.12, "Al89": 0.41, "C94": -0.28}, "gap_eV": {"r²SCAN+rVV10": 1.56, "HSE06-D3(BJ)": 2.0}, "dipole_e_Å": -0.06}, {"state": "the saddle", "is": "a saddle", "energy_eV": -0.33, "lengths_Å": {"H87–C94": 1.44, "Al89–N86": 1.92, "N86–H87": 1.33, "Al89–C94": 2.17}, "angles_deg": {"N86–H87–C94": 158, "Al89–C94–H87": 55, "H87–N86–Al89": 64, "C94–Al89–N86": 83}, "imaginary_wavenumber_per_cm": 1377, "bonded_neighbours_Å": {"N86": "H88 1.02, H87 1.33, Si56 1.76, Al89 1.92", "H87": "N86 1.33, Al89 1.78", "Al89": "H87 1.78, N86 1.92, C98 1.95, C90 1.96, C94 2.17", "C94": "H96 1.09, H95 1.10, H97 1.10, Al89 2.17"}, "hirshfeld_charges_e": {"N86": -0.3, "H87": 0.06, "Al89": 0.46, "C94": -0.21}, "gap_eV": {"r²SCAN+rVV10": 1.55, "HSE06-D3(BJ)": 1.99}, "dipole_e_Å": 0.35}, {"state": "the path's end", "is": "a minimum", "energy_eV": -1.49, "lengths_Å": {"H87–C94": 1.09, "Al89–N86": 1.79, "N86–H87": 2.92, "Al89–C94": 3.22}, "bonded_neighbours_Å": {"N86": "H88 1.02, Si56 1.73, Al89 1.79", "H87": "C94 1.09", "Al89": "N86 1.79, C98 1.95, C90 1.95", "C94": "H96 1.09, H95 1.09, H87 1.09, H97 1.09"}, "hirshfeld_charges_e": {"N86": -0.38, "H87": 0.04, "Al89": 0.53, "C94": -0.15}, "gap_eV": {"r²SCAN+rVV10": 1.53, "HSE06-D3(BJ)": 1.97}, "dipole_e_Å": 0.6}, {"state": "the surface after the step", "is": "a minimum", "lengths_Å": {"Al89–N86": 1.79}, "bonded_neighbours_Å": {"N86": "H88 1.02, Si56 1.74, Al89 1.79", "Al89": "N86 1.79, C98 1.95, C90 1.95"}, "hirshfeld_charges_e": {"N86": -0.38, "Al89": 0.55}, "gap_eV": {"r²SCAN+rVV10": 1.51, "HSE06-D3(BJ)": 1.96}, "band_edges_from_the_vacuum_eV": {"r²SCAN+rVV10": {"highest_filled": -4.28, "lowest_empty": -2.76}, "HSE06-D3(BJ)": {"highest_filled": -4.56, "lowest_empty": -2.6}}, "dipole_e_Å": 0.61}, {"state": "the leaving gas", "is": "a molecule of CH₄", "lengths_Å": {"H87–C94": 1.09}, "bonded_neighbours_Å": {"H87": "C94 1.09", "C94": "H87 1.09, H96 1.09, H95 1.09, H97 1.09"}, "hirshfeld_charges_e": {"H87": 0.04, "C94": -0.16}, "homo_lumo_gap_eV": {"r²SCAN+rVV10": 9.68, "HSE06-D3(BJ)": 10.15}}]}, "structures": {"about": "Positions in Å of the reacting groups and the atoms that hold them, with the vacuum along +z. The slab is periodic in its plane, so two bonded atoms may be printed a cell apart. The minima and saddles are r²SCAN+rVV10's.", "the path's start": "Si56 0.53 2.26 14.89; N86 0.17 3.04 16.49; H87 -0.55 3.75 16.32; H88 1.00 3.60 16.75; Al89 -0.53 2.17 18.19; C90 -0.01 0.26 18.07; H91 -0.61 -0.40 18.72; H92 1.03 0.13 18.40; H93 -0.06 -0.18 17.07; C94 -2.46 2.62 17.96; H95 -2.81 2.53 16.92; H96 -2.65 3.66 18.26; H97 -3.14 2.01 18.57; C98 0.46 3.22 19.54; H99 0.23 2.94 20.57; H100 1.55 3.09 19.43; H101 0.26 4.30 19.47", "the saddle": "Si56 0.54 2.26 14.96; N86 0.24 2.92 16.57; H87 -1.01 3.04 17.00; H88 0.79 3.77 16.69; Al89 -0.16 2.14 18.27; C90 -0.05 0.18 18.36; H91 -0.79 -0.29 19.01; H92 0.93 -0.09 18.78; H93 -0.10 -0.32 17.38; C94 -2.16 2.86 17.85; H95 -2.83 2.67 17.01; H96 -2.36 3.87 18.23; H97 -2.49 2.16 18.64; C98 0.51 3.25 19.73; H99 0.03 3.03 20.69; H100 1.59 3.09 19.89; H101 0.37 4.32 19.54", "the path's end": "Si56 0.53 2.25 14.99; N86 0.26 2.85 16.59; H87 -2.52 2.75 17.48; H88 0.48 3.84 16.65; Al89 0.14 2.07 18.20; C90 0.09 0.13 18.34; H91 -0.70 -0.26 18.98; H92 1.03 -0.21 18.80; H93 0.03 -0.39 17.37; C94 -3.02 2.66 18.45; H95 -4.08 2.44 18.28; H96 -2.92 3.60 18.99; H97 -2.58 1.85 19.03; C98 0.24 3.22 19.77; H99 -0.42 2.88 20.58; H100 1.25 3.24 20.18; H101 -0.03 4.26 19.54"}, "run_times": ["search for the step's paths with the learned potential PET-MAD and D3(BJ) (101 atoms): 2,529 s on 16 vCPUs (AMD EPYC).", "first guesses at the step's saddles with the learned potential PET-MAD and D3(BJ) (101 atoms): 331 s on 16 vCPUs (AMD EPYC).", "searches for saddles and their ends with a learned potential, and not DFT, 3 runs (101 atoms): 37 to 101 s each on one shared H100.", "relaxations with a learned potential, and not DFT, 2 runs (96 to 101 atoms): 26 to 28 s each on one shared H100.", "checks of the proposed structures with the learned potential PET-MAD and D3(BJ), 2 runs (101 atoms): 32 to 252 s each on 8 vCPUs (AMD EPYC).", "search for the lowest product with the learned potential PET-MAD and D3(BJ) (101 atoms): 552 s on 16 vCPUs (AMD EPYC).", "single points of a molecule or a capped cluster in HSE06-D3(BJ), ωB97M-V, r²SCAN+rVV10, in a triple-zeta basis, in PySCF, 7 runs (5 to 20 atoms): 14 to 136 s each on 8 vCPUs (AMD EPYC, Intel Xeon).", "CCSD(T) of a molecule or a capped cluster in a triple-zeta basis, with MP2 in a quadruple-zeta one, in PySCF, 7 runs (5 to 20 atoms): 9 to 266 s each on 8 vCPUs (AMD EPYC, Intel Xeon)."]}